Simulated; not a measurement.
{"formula": "Bi10Mo3O24", "space_group": "C2", "property": "band gap under pressure", "method": {"name": "r²SCAN, from cells of slightly less and more volume with the shape and atoms relaxed, at 0 K", "program": "dft", "known_error": "In our tests of r²SCAN on nine mostly stiff crystals without moments, the gap's dE/d ln V was on average 1.0 eV from the measured one and its dE/dP 7 meV per GPa, though a soft crystal's error per GPa can be many times that."}, "notes": ["The slopes leave out spin–orbit coupling, which can change them.", "The remaining notes are on the crystal's structure and ground state.", "With spin–orbit coupling a gap in r²SCAN is usually too narrow, so it needn't be nearer the real one than the gap without."], "caution": "The crystal's structure or ground state is in some doubt; see the notes after the results.", "structure": {"cell": {"a": 23.731, "b": 5.658, "c": 8.728, "beta": 95.89}, "sites": [["Bi", "4c", 0.0367, 0.0003, 0.3241], ["Bi", "4c", 0.0759, 0.5, 0.5908], ["Bi", "4c", 0.1483, 0.4789, 0.2475], ["Bi", "4c", 0.1929, 0.9183, 0.5457], ["Bi", "4c", 0.2396, 0.4765, 0.8127], ["Mo", "2a", 0, 0.5171, 0], ["Mo", "4c", 0.1265, 0.9575, 0.9251], ["O", "2b", 0, 0.2048, 0.5], ["O", "2b", 0, 0.7187, 0.5], ["O", "4c", 0.0101, 0.3475, 0.8353], ["O", "4c", 0.06, 0.6988, 0.0511], ["O", "4c", 0.0757, 0.8921, 0.7665], ["O", "4c", 0.1029, 0.2668, 0.4051], ["O", "4c", 0.1086, 0.1363, 0.0815], ["O", "4c", 0.1084, 0.7557, 0.4246], ["O", "4c", 0.171, 0.7154, 0.9891], ["O", "4c", 0.1756, 0.1389, 0.8372], ["O", "4c", 0.1756, 0.5725, 0.6438], ["O", "4c", 0.222, 0.7493, 0.3477], ["O", "4c", 0.2231, 0.2641, 0.3131]], "relaxed_in": "r²SCAN", "starting_structure": "a calculated one from the Materials Project"}, "values": {"gap_slope_with_pressure_meV_per_GPa": -57.9, "gap_slope_with_log_volume_eV": 3.52, "least_direct_gap_slope_with_log_volume_eV": 3.61, "hydrostatic_bulk_modulus_GPa": 60.8}, "ground_state": {"method": "r²SCAN", "program": "dft", "energy_above_hull_meV_per_atom": 0, "band_gap_eV": 3.04, "band_gap_with_spin_orbit_eV": 2.92, "magnetic_order": "none"}, "notes_on_the_results": {"notes": ["With 2% less and more volume (steps of 0.02 in ln V), and the shape and atoms relaxed, the pressure changes by +1.30 and −1.13 GPa, which is a bulk modulus of 60.8 GPa. Each 1% of volume changes a by 0.24%, b by 0.34% and c by 0.42%, and the angles too.", "The r²SCAN gap changes by −72 meV when squeezed and by +68 meV when stretched, so dE/d ln V is 3.52 eV and dE/dP is −57.9 meV per GPa.", "The least direct gap changes by −74 meV when squeezed and by +70 meV when stretched, so its dE/d ln V is 3.61 eV and its dE/dP is −59.4 meV per GPa.", "The remaining notes are on the crystal's structure and ground state.", "The ground state's band edges weren't searched for again with spin–orbit coupling, so its gap with that may be too wide.", "Without spin–orbit coupling, a wide gap in r²SCAN of an oxide of Bi is typically within about 10% of the measured edge of absorption."]}, "run_times": {"this_property": ["r²SCAN relaxation in a fixed cell, 9 runs (37 atoms, 80 k-points): from 4.2 min (4 steps) to 14 min (13 steps) on 16 vCPUs, summing to 83 min.", "r²SCAN single point with band energies, 3 runs (37 atoms, 25 k-points, bands at 27 k-points): 35 to 84 s each on 16 vCPUs (AMD EPYC), summing to 3.3 min.", "Together these used 23 vCPU-hours."]}}